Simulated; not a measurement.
{"formula": "Cu2ZnIn2S5", "space_group": "Cm", "property": "electric field gradients and quadrupole couplings", "method": {"name": "r²SCAN", "program": "dft", "known_error": "In our tests on 74 crystals, 83 quadrupole couplings of various elements lay typically 10% from the measured ones, and within 25% four times in five, though small ones can be far off."}, "notes": ["The gradients are for atoms at rest. Vzz is the tensor's principal value of largest size. A coupling is the size of eQVzz/h, for the isotope's tabulated quadrupole moment Q (Stone, IAEA, INDC(NDS)-0833, 2021). A site's number counts its element's sites in the structure's order.", "Spin–orbit coupling is left out, which can move the gradients at and beside In. In our tests it moved some heavy elements' by next to nothing, and Bi's in Bi₂Se₃ by over half.", "The remaining notes are on the crystal's structure and ground state.", "r²SCAN puts Cu's and Ag's filled d levels too high, so such a compound's gap is typically 0.6 to 1.1 eV too narrow, and can close."], "caution": "Some of these results are doubtful; see the notes after them.", "values": {"sites": {"Cu1": {"Vzz_1e21_V_per_m2": 1.7, "asymmetry": 0.61, "Vzz_axis": "at 87° to its shortest bond (to S)", "isotope": "63Cu", "quadrupole_coupling_size_MHz": 9.05, "highest_NQR_line_MHz": 4.8}, "Cu2": {"Vzz_1e21_V_per_m2": 1.18, "asymmetry": 0.11, "Vzz_axis": "towards a neighbouring S", "isotope": "63Cu", "quadrupole_coupling_size_MHz": 6.25, "highest_NQR_line_MHz": 3.13}, "Zn": {"Vzz_1e21_V_per_m2": 2.61, "asymmetry": 0.95, "isotope": "67Zn", "quadrupole_coupling_size_MHz": 7.69, "highest_NQR_line_MHz": 2.05}, "In1": {"Vzz_1e21_V_per_m2": -4.13, "asymmetry": 0.72, "isotope": "115In", "quadrupole_coupling_size_MHz": 77.2, "highest_NQR_line_MHz": 12.3}, "In2": {"Vzz_1e21_V_per_m2": 3.86, "asymmetry": 0.71, "isotope": "115In", "quadrupole_coupling_size_MHz": 72.1, "highest_NQR_line_MHz": 11.5}, "S1": {"Vzz_1e21_V_per_m2": -6.24, "asymmetry": 0.48, "isotope": "33S", "quadrupole_coupling_size_MHz": 10.5, "highest_NQR_line_MHz": 5.43}, "S2": {"Vzz_1e21_V_per_m2": -5.27, "asymmetry": 0.39, "isotope": "33S", "quadrupole_coupling_size_MHz": 8.85, "highest_NQR_line_MHz": 4.53}, "S3": {"Vzz_1e21_V_per_m2": 6.09, "asymmetry": 0.76, "isotope": "33S", "quadrupole_coupling_size_MHz": 10.2, "highest_NQR_line_MHz": 5.58}, "S4": {"Vzz_1e21_V_per_m2": -6.04, "asymmetry": 0.91, "isotope": "33S", "quadrupole_coupling_size_MHz": 10.1, "highest_NQR_line_MHz": 5.71}, "S5": {"Vzz_1e21_V_per_m2": 5.52, "asymmetry": 0.85, "isotope": "33S", "quadrupole_coupling_size_MHz": 9.26, "highest_NQR_line_MHz": 5.16}}}, "structure": {"cell": {"a": 20.263, "b": 3.91, "c": 5.477, "beta": 105.68}, "sites": [["Cu", "2a", 0, 0, 0], ["Cu", "2a", 0.1998, 0, 0.2017], ["Zn", "2a", 0.4062, 0, 0.4154], ["In", "2a", 0.5965, 0, 0.6031], ["In", "2a", 0.8025, 0, 0.8183], ["S", "2a", 0.1005, 0, 0.3269], ["S", "2a", 0.3004, 0, 0.5311], ["S", "2a", 0.4963, 0, 0.7749], ["S", "2a", 0.7001, 0, 0.98], ["S", "2a", 0.9073, 0, 0.1755]], "relaxed_in": "r²SCAN", "starting_structure": "a calculated one from the Materials Project"}, "ground_state": {"method": "r²SCAN", "program": "dft", "energy_above_hull_meV_per_atom": 12, "magnetic_order": "none"}, "notes_on_the_results": {"notes": ["By Löwdin's projections, Cu1's d orbitals hold 9.82 electrons, and dxy + dx²−y² − (dxz + dyz)/2 − dz² is +0.01, with z along the axis of Vzz; Cu2's d orbitals hold 9.81 electrons, and dxy + dx²−y² − (dxz + dyz)/2 − dz² is +0.01, with z along the axis of Vzz. These counts move charge from anions to cations, so they compare only between sites with like neighbours, and to about 0.03 electron. A positive imbalance makes Vzz more positive, but uneven p orbitals, which aren't counted, often outweigh it.", "Where the asymmetry is near 1, Vzz's sign and axis say little."]}, "run_times": {"this_property": ["r²SCAN single point with electric field gradients (10 atoms, 192 k-points): 25 s on 4 vCPUs (AMD EPYC).", "r²SCAN single point (10 atoms, 192 k-points): 37 s on 4 vCPUs (AMD EPYC).", "Together these used 4.1 vCPU-minutes."]}}